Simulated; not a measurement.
{"formula": "CeYbSe3", "space_group": "Cmcm", "property": "a calculation that gave no result", "of": {"calculation": "small strains"}, "method": {"name": "small strains, for the crystal as relaxed in r²SCAN+rVV10", "program": "The DFT code for the ground state"}, "notes": ["The remaining notes are on the crystal's structure and ground state.", "r²SCAN leaves the 4f electron of trivalent Ce at the Fermi level, which can make an insulator a metal. A partly filled 4f shell has several states in r²SCAN, and a calculation can end in one that is up to 0.1 eV per atom above the lowest. r²SCAN binds trivalent Yb too weakly, by about 0.6 eV for each Yb atom beyond its usual error, and divalent YbCl₂ by 0.4, in our tests against measurement. It also puts Yb's filled 4f levels too high, which narrows the gap of a compound of divalent Yb or closes it.", "r²SCAN+rVV10 can give a metal moments that are too large, or that the real one lacks, and can choose the wrong order."], "caution": "The crystal's structure or ground state is in some doubt; see the notes after the results.", "structure": {"cell": {"a": 4.026, "b": 13.192, "c": 9.843}, "sites": [["Ce", "4c", 0, 0.2508, 0.25], ["Yb", "4a", 0, 0, 0], ["Se", "4c", 0, 0.9083, 0.25], ["Se", "8f", 0, 0.3548, 0.5666]], "relaxed_in": "r²SCAN+rVV10", "starting_structure": "a measured one from the Crystallography Open Database"}, "ground_state": {"method": "r²SCAN+rVV10", "program": "dft", "energy_above_hull_meV_per_atom": 11, "magnetic_order": "antiferromagnetic"}, "notes_on_the_results": {"notes": ["A strained cell's electrons did not reach self-consistency.", "The remaining notes are on the crystal's structure and ground state.", "One compound that might be among its lowest competing phases, Ce₄Yb₁₁Se₂₂ (from the Materials Project, space group C2/m, with 37 atoms in its primitive cell), went uncalculated, so the energy above the hull may be too low.", "In its magnetic order, a distortion strains the crystal by up to 0.2% and shifts atoms by up to 0.02 Å, which is averaged out in the structure that is given.", "With an open 4f shell on Yb, the crystal may really have a gap: in our tests r²SCAN left none in NaYbS₂, to which HSE06 gave 2.2 eV.", "A further run with spin–orbit coupling ended with markedly other moments than the ground state's, which may or may not be the coupling's doing."]}, "run_times": {"this_calculation": ["r²SCAN+rVV10 relaxation in a fixed cell for the elastic constants, with its SCF unconverged, 10 runs (20 atoms, 210 k-points, spin-polarised): 7.2 to 22 min each on 16 vCPUs (AMD EPYC), summing to 2.0 h."]}}